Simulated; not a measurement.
{"formula": "NaHgAs", "space_group": "Fddd", "property": "relaxed structure and formation energy", "method": {"name": "r²SCAN+rVV10", "program": "our DFT code"}, "notes": ["A learned potential took the relaxation's first steps, and DFT finished it. No distortion of lower symmetry was looked for, except any that an order of spins or orbitals brings, so the crystal may be unstable against one.", "The values with spin–orbit coupling rest on a further run, with no atom moved. All the others leave it out. In our tests on six compounds, our DFT code and VASP differed by 0.01 eV per atom on average in the coupling's effect on the formation energy.", "The hull is built from a list of measured and predicted phases of these elements, in the same method. Most of those were relaxed by a learned potential and then loosely by DFT, which in a few left the potential's cell as it was.", "Without spin–orbit coupling, a narrow gap in r²SCAN+rVV10 of a compound of Sb, Te, Hg or Tl can be too wide as well as too narrow."], "structure": {"origin_choice": 2, "cell": {"a": 10.118, "b": 10.224, "c": 12.827}, "sites": [["Na", "16g", 0.125, 0.125, 0.488], ["Hg", "16c", 0, 0, 0], ["As", "16f", 0.125, 0.3921, 0.125]], "relaxed_in": "r²SCAN+rVV10", "before_relaxation": {"source": "a calculated one from the Open Quantum Materials Database", "space_group": "Fddd", "origin_choice": 2, "cell": {"a": 10.282, "b": 10.483, "c": 12.975}, "sites": [["Na", "16g", 0.125, 0.125, 0.487], ["Hg", "16c", 0, 0, 0], ["As", "16f", 0.125, 0.3917, 0.125]]}}, "values": {"formation_energy_eV_per_atom": -0.319, "energy_above_hull_meV_per_atom": 20, "cohesive_energy_eV_per_atom": 1.96, "band_gap_eV": 1.0, "gap_is_direct": false, "least_direct_gap_eV": 1.46, "density_g_per_cm3": 5.98, "volume_Å3_per_atom": 27.64, "magnetic_order": "none", "formation_energy_with_spin_orbit_eV_per_atom": -0.333, "band_gap_with_spin_orbit_eV": 0.95, "least_direct_gap_with_spin_orbit_eV": 1.45, "dimensions_of_bonding": 3, "is_polar": false, "nearest_neighbours_Å": {"Hg–As": 2.51, "Na–As": 2.92}, "neighbours": {"Na": "4 As (2 at 2.92 and 2 at 2.96 Å) [NaAs₄ tetrahedron, angles 104 to 120°]", "Hg": "2 As at 2.51 Å (180° apart)", "As": "2 Hg at 2.51 Å (109° apart) and 4 Na (2 at 2.92 and 2 at 2.96 Å)"}, "shortest_distances_of_other_pairs_Å": {"Na–Na": 3.51, "Na–Hg": 3.54, "Hg–Hg": 3.6}, "lowest_mixture_of_other_formulas": [{"formula": "NaAs", "space_group": "P2_1/c", "share_of_atoms": 0.589, "formation_energy_eV_per_atom": -0.509, "structure_is_from": "the Materials Project"}, {"formula": "NaHg15", "space_group": "P-6m2", "share_of_atoms": 0.356, "formation_energy_eV_per_atom": -0.06, "structure_is_from": "Alexandria"}, {"formula": "Na3As7", "space_group": "P2_1/c", "share_of_atoms": 0.056, "formation_energy_eV_per_atom": -0.335, "structure_is_from": "the Materials Project"}], "energy_above_that_mixture_meV_per_atom": 20}, "notes_on_the_results": {"notes": ["Through its 4 As, Na shares edges with 3 Na, and corners with 6 Na (Na–As–Na 110 to 173°). That count leaves out Hg.", "The formation energy is relative to bcc Na, solid Hg and grey As.", "Another structure of this formula, one built by analogy with a form of NaCdAs, in space group Pnma, lies 6 meV per atom below the crystal. That structure has a formation energy of −0.325 eV per atom and 22.7 Å³ per atom, and is listed with 12 atoms in its primitive cell. On its own mesh of k-points, that structure's gap is zero in r²SCAN+rVV10.", "The relaxed crystal is itself among the listed phases, one from OQMD.", "No moments survive from a start with parallel spins.", "The band gap is indirect, from the zone-boundary point k = (0, 1, 0) to Γ. The least direct gap lies at a point near k = (0, 0.84, 0.01). Here k is in the reciprocal axes of the conventional cell."], "on_the_method": {"known_error": "On compounds with a large volume per atom in our tests, it missed measured formation enthalpies by 0.06 eV per atom and volumes by 1.7% on average. Its competing phases and elements may have used any of our builds. Put on one zero, their energies agreed within 0.13 meV per atom in nine of ten, but about one magnetic run in fifty ended in another state."}}, "run_times": {"relaxation_and_ground_state": ["The learned potential PET-MAD, first guess at the structure, which DFT may not use (12 atoms): 13 s on 4 vCPUs (AMD EPYC).", "Our DFT code, r²SCAN+rVV10 single point, 3 runs (12 atoms): from 11 s (45 k-points) to 39 s (128 k-points) on 4 vCPUs (Intel Xeon), summing to 70 s.", "Our DFT code, r²SCAN+rVV10 relaxation (12 atoms, 4×4×4 k-mesh, 6 steps): 9 s on 16 vCPUs (AMD EPYC).", "Our DFT code, r²SCAN+rVV10 single point with band energies, 2 runs (12 atoms, 75 k-points): 5 s (bands at 26 k-points) and 20 s (bands at 94 k-points) on 16 vCPUs.", "Our DFT code, r²SCAN+rVV10 single point with band energies (12 atoms, 75 k-points, bands at 15 k-points): 35 s on 4 vCPUs (Intel Xeon).", "Our DFT code, r²SCAN+rVV10+SOC single point with band energies (12 atoms, 45 k-points, bands at 12 k-points): 14 s on 16 vCPUs (AMD EPYC).", "Together these used 21 vCPU-minutes."]}}